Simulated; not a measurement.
{"formula": "Ba2IrO4", "space_group": "I4/mmm", "property": "core-level shift in X-ray photoemission", "of": {"line": "O 1s", "reference": "IrO₂, in space group 136"}, "method": {"name": "r²SCAN without spin–orbit coupling, with a core electron lifted to the Fermi level on one atom in a supercell of 56 atoms, and the valence electrons relaxed (ΔSCF). Our own script subtracts the reference crystal's result", "program": "VASP 6.6.1", "known_error": "Our only tests on magnets were ten lines of Fe, Co, Ni, NiO, Co₃Sn₂S₂, CuBi₂O₄ and VN (to which r²SCAN gives moments), of which divalent Cu's lay 1.5 eV below the measured one, and the others from 0.7 below to 0.4 above, while in ionic oxides without moments most lines were about 1 eV too high."}, "notes": ["The spins were started in the crystal's ferromagnetic order. The reference, IrO₂, is calculated with no moments allowed, so any shift includes what the moments themselves do.", "The sites of O are numbered as the structure lists them, and a value without a site is the mean over its atoms.", "A positive shift is a higher binding energy than the reference's. The initial-state part is from the level's depth in the ground state, and the screening part is positive where the hole is screened less well than in the reference. Satellites, vibrations and surfaces are left out.", "The level's depth is from the crystal's own cell, and the screening part from two runs of the supercell with the same settings, with the hole and without. There the hole's atom is a species of its own, and the others may have softer PAW files.", "The reference was calculated at its measured structure.", "The remaining notes are on the crystal's structure and ground state.", "Without a U, r²SCAN can turn an insulating oxide or halide with moments into a metal.", "The magnetic orders were compared without spin–orbit coupling, which is strong on Ir, and can change which is lowest.", "r²SCAN can give a metal moments that are too large, or that the real one lacks, and can choose the wrong order."], "caution": "Some of these results are doubtful; see the notes after them.", "values": {"binding_energy_from_the_fermi_level_eV": 528.85, "binding_energy_shift_eV": -1.15, "initial_state_part_eV": -1.5, "screening_part_eV": 0.35, "binding_energy_from_the_fermi_level_by_site_eV": {"O1": 529.3, "O2": 528.4}, "binding_energy_shift_by_site_eV": {"O1": -0.7, "O2": -1.6}, "initial_state_part_by_site_eV": {"O1": -0.94, "O2": -2.06}, "screening_part_by_site_eV": {"O1": 0.24, "O2": 0.46}, "counted_from": "the Fermi level", "reference_counted_from": "the Fermi level"}, "structure": {"cell": {"a": 4.011, "c": 13.372}, "sites": [["Ba", "4e", 0, 0, 0.3546], ["Ir", "2a", 0, 0, 0], ["O", "4c", 0, 0.5, 0], ["O", "4e", 0, 0, 0.1544]], "relaxed_in": "r²SCAN", "starting_structure": "a calculated one from the Materials Project"}, "ground_state": {"method": "r²SCAN", "program": "our DFT code", "energy_above_hull_meV_per_atom": 14, "magnetic_order": "ferromagnetic", "kind_of_order_is_decided_in_this_method": false}, "notes_on_the_results": {"notes": ["A magnetic oxide or halide that has no gap here may be a false metal, whose orbitals can rearrange throughout the supercell once the hole lowers the symmetry, and so make the hole too cheap. A cell of 28 atoms gives the same cost within 0.1 eV, which shows no sign of such a rearrangement. It doesn't tell whether the real crystal has a gap.", "The remaining notes are on the crystal's structure and ground state.", "The magnetic order is undecided, since the lowest states are too close to rank with confidence.", "Spin–orbit coupling takes the ground state's largest spin moment from 0.41 to 0.21 μB."]}, "run_times": {"this_property": ["VASP, r²SCAN ground state with its core levels, 2 runs: 61 s (6 atoms, 1,408 k-points) and 79 s (7 atoms, 800 k-points, spin-polarised) on 16 vCPUs (AMD EPYC).", "VASP, r²SCAN ΔSCF core-level binding energy from a ground state and a core-hole run, 5 runs: from 10 min (28 atoms, 60 k-points, spin-polarised) to 29 min (56 atoms, 32 k-points, spin-polarised) on 16 vCPUs, summing to 95 min.", "Together these used 26 vCPU-hours.", "Its runs, timed or not, include those on its reference."]}}